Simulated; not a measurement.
{"formula": "K4CoP2S8", "space_group": "P-1", "property": "orbital make-up of the electronic states", "method": {"name": "r²SCAN+rVV10, with Löwdin's projections of the states", "program": "our DFT code", "known_error": "In our tests on 61 crystals, our DFT code and VASP agreed within 0.05 eV on a centre and 1 point on a share nine times in ten, but another choice of orbitals often changes a share by 10 to 60% of itself, and typically moves a centre by 0.1 eV, or by 0.3 for an early metal's d and 0.7 for a metal's p."}, "notes": ["Our DFT code projects the states on free atoms' orbitals, made orthogonal by Löwdin's method, and our own script averages over energy, so counts and shares are approximate.", "A shell's centre is the mean energy of the middle 80% of its filled states, over all its element's atoms, and its marks are the means around their 10% and 90% points. Its count includes its share of the bonds, so a formally empty shell has one too.", "Energies are from the valence-band top, and states are counted down to −12 eV, or −17 for K 3p, P 3p and S 3p. A shell may have gaps between its marks, so its centre is a mean and needn't be a level. Weight in a distant band can pull a mark far out, and the centre too.", "The shares of the highest filled and the lowest empty state are means over any states that are degenerate with them. Those within 0.3 eV can differ, since a flatter band nearby can outweigh that state.", "The rest of the states lies in shells that aren't named, such as most elements' outer s, or in no orbital, as between the atoms. Most metals' empty p shells aren't projected on, so their neighbours' counts and shares take in part of that weight.", "The remaining notes are on the crystal's structure and ground state.", "Without a U, the gap in r²SCAN+rVV10 of a compound with moments on an open d shell can be several times too narrow.", "r²SCAN+rVV10 can choose the wrong magnetic order, or give one to a crystal that really has none."], "caution": "The crystal's structure or ground state is in some doubt; see the notes after the results.", "structure": {"cell": {"a": 6.371, "b": 6.788, "c": 8.902, "alpha": 87.28, "beta": 79.76, "gamma": 83.49}, "sites": [["K", "2i", 0.2604, 0.7737, 0.5104], ["K", "2i", 0.2973, 0.3306, 0.138], ["Co", "1a", 0, 0, 0], ["P", "2i", 0.1654, 0.2673, 0.7376], ["S", "2i", 0.1424, 0.8083, 0.1776], ["S", "2i", 0.2188, 0.5288, 0.8134], ["S", "2i", 0.2371, 0.2537, 0.5074], ["S", "2i", 0.3169, 0.0346, 0.854]], "relaxed_in": "r²SCAN+rVV10", "starting_structure": "a calculated one from the Open Quantum Materials Database"}, "values": {"filled_shells": {"K 3p": {"electrons_per_atom": 6.0, "centre_eV": -13.7, "lower_mark_eV": -14.0, "upper_mark_eV": -13.3}, "Co 3d": {"electrons_per_atom": 7.7, "centre_eV": -1.51, "lower_mark_eV": -3.8, "upper_mark_eV": -0.2}, "P 3p": {"electrons_per_atom": 2.8, "centre_eV": null, "lower_mark_eV": null, "upper_mark_eV": -4.9}, "S 3p": {"electrons_per_atom": 4.8, "centre_eV": -2.97, "lower_mark_eV": -6.3, "upper_mark_eV": -1.2}}, "shares_within_0.3_eV_of_the_valence_band_top_percent": {"Co 3d": 73, "S 3p": 24, "the rest": 2}, "shares_within_0.3_eV_of_the_conduction_band_bottom_percent": {"Co 3d": 49, "S 3p": 39, "P 3p": 2, "the rest": 10}, "shares_of_the_highest_filled_state_percent": {"Co 3d": 71, "S 3p": 26, "the rest": 2}, "shares_of_the_lowest_empty_state_percent": {"S 3p": 44, "Co 3d": 42, "P 3p": 2, "the rest": 12}}, "ground_state": {"method": "r²SCAN+rVV10", "program": "our DFT code", "energy_above_hull_meV_per_atom": 34, "magnetic_order": "antiferromagnetic", "kind_of_order_is_decided_in_this_method": false}, "notes_on_the_results": {"notes": ["Part of P 3p lies far down, among the s bands, which pull its lower mark down to −13.7 eV, and can pull its centre too, which comes out at −8.23 eV, so neither is given as a value.", "The highest energy at which K 3p holds most of the states is −13.36 eV, with no empty range between that and the next filled states.", "The remaining notes are on the crystal's structure and ground state.", "The magnetic order is undecided, since the lowest states are too close to rank with confidence.", "The gap depends on the order: in r²SCAN+rVV10 and on the same k-points, another state, with a net moment of 1.0 μB per formula unit, has a gap that is 0.11 eV narrower."]}, "run_times": {"this_property": ["Our DFT code, r²SCAN+rVV10 single point with density of states (30 atoms, 3×3×3 k-mesh, 294-point k-mesh for the density of states, spin-polarised): 16 min on 16 vCPUs (Intel Xeon)."]}}